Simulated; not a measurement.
{"step": "Mo(CO)4* → Mo(CO)3* + CO*", "face": "Mo₃Si(110)", "about": "Part of a network of reactions for the thermal atomic layer deposition of Mo3Si on itself. The slab was cut from the crystal at rev-vdW-DF2's lattice (a = 4.891 Å), and is 6.7 Å thick, with its lowest 44% of atoms held and Si outermost. In rev-vdW-DF2 it had the lowest surface energy of 15 endings of 5 low-index faces that aren't polar, each in its smallest cell, at chemical potentials midway between those of the film's equilibria with its two neighbouring solids. In rev-vdW-DF2's tests of this slab with Cl, CO and an adatom, a finer k-mesh than the energies' moved an energy of adsorption by up to 0.008 eV (0.5%), a wider cell (where the site was the same) by 0.005 eV (0.3%), and more held layers by 0.05 eV (3.1%), where the percentages are of those energies' mean size.", "method": "Plane-wave PAW DFT in our DFT code. rev-vdW-DF2 made the structures and vibrations, from starts that learned potentials proposed, and r²SCAN+rVV10, optB88-vdW and RPBE are single points on those structures. optB88-vdW is close kin to rev-vdW-DF2, so their agreement shows little, and RPBE has no dispersion, so it binds large fragments too weakly. A star marks what is adsorbed. Each fragment is alone in its cell on a clean face, where a film that grows is crowded and rough. Energies are electronic, with no zero-point energy unless they say so. The slab is Mo48Si24, with its lowest 32 atoms held, in a cell of 1.35 nm² by 25 Å, with a dipole correction. Its k-mesh is 2×2 shifted for structures and 3×3 shifted for energies, which are extrapolated from a Gaussian smearing of 0.2 eV. Each energy had a search for lower electronic states. rev-vdW-DF2's also tested for a magnet, and the other methods have spin only where it found one. Wavenumbers are with the slab held still, so by the reduced mass the stretch of a bond to one of its atoms is too low, by up to about half where that atom is much the lighter. Reactants and products are each at their lowest found, and apart, from runs that aren't among those timed here. Atoms count as bonded within 1.22 times the sum of their covalent radii plus 0.1 Å, and hollows of different stacking aren't told apart.", "search": "The learned potential PET-MAD began 18 scans and 40 guesses with the bonds half made, and refined the lowest, which it also tried at 24 other places. Another learned potential climbed from 32 copies of the lowest tops. A second search began from a low pose of Mo(CO)4* that DFT had relaxed, and DFT also tried pulling that apart. DFT tried 3 of the lowest paths, and a lower one may exist. Moves between sites and conformers are taken to be faster than the step. One calculator jumped between all these structures, which is the likely cause of any warning on its trajectory's energy.", "known_errors": ["Against 15 barriers of small molecules on Ru, Rh, Ir and NiAl, derived from measurements (three are those of functionals that match molecular beams, one of them RPBE), the mean absolute error was 0.41 eV (46% of the mean size) in rev-vdW-DF2, 0.50 (55%) in r²SCAN+rVV10, 0.35 (39%) in optB88-vdW and 0.16 (18%) in RPBE. On average rev-vdW-DF2 put the 7 from the gas 0.56 eV (77%) too low, the 5 splittings on the surface 0.29 eV (31%) too low and the 3 recombinations 0.28 eV (22%) too high. In rev-vdW-DF2, 29 differences between them of over 0.2 eV (0.87 on average) were 58% off, and 86% had the right sign. So rev-vdW-DF2 missed our pass mark (0.2 eV and 25%, with differences under 50% off and 85% right in sign). RPBE met it. Trends between faces are barely tested. No measured case had a halogen, a precursor or a large ligand, or was on Mo or a silicide.", "In all 26 whole reactions that were checked against tabulated enthalpies (of metal halides, carbonyls and RuO₄), all four methods put the way from the gaseous precursor to the film too far uphill, by a mean 1.6 to 1.9 eV a molecule (47% to 57% of the mean size). Their spread doesn't show this error, and how it's shared among the steps is unknown.", "A random 162 steps were searched again on PET-MAD alone, about three times as hard and from another seed. In rev-vdW-DF2 its top was over 0.1 eV lower (about 14% of a typical barrier) in 24, and that much higher in 11. Only 10 of the lower ones were converged saddles that lead to the products, and those were at most 0.5 eV lower.", "As a test of the program alone, VASP made r²SCAN+rVV10 single points on the same structures for 1099 steps of smaller fragments without spin. Its barriers differed from our DFT code's by a mean 0.004 eV (0.6% of their mean size), and by at most 0.03."], "outcome": "On the lowest proposed path DFT found no saddle, and its start relaxed straight to the products. The top is no stationary point: DFT relaxed it with its reacting coordinates held where PET-MAD's path was highest, and with springs on any other bond within the adsorbate that was about to part.", "top_above_the_reactants_eV": {"r²SCAN+rVV10": 0.36, "optB88-vdW": 0.4, "RPBE": 0.54}, "reaction_energy_eV": {"rev-vdW-DF2": -0.82, "r²SCAN+rVV10": -0.82, "optB88-vdW": -0.74, "RPBE": -0.69, "range": "0.13 eV, 17% of their mean size (0.08 eV without RPBE)", "signs": "agree"}, "rates": {"about": "By transition-state theory, at kT/h over the highest in free energy of the top and the two sides, with no tunnelling, diffusion or count of equivalent paths. Where two fragments meet, a constant is per site, and is to be multiplied by both coverages. The adsorbate's atoms vibrate harmonically on a rigid slab, with imaginary modes and those under 50 cm⁻¹ raised to that, which understates the entropy of what is loosely bound.", "°C": [200, 300, 400], "forward": {"rev-vdW-DF2_zero_point_change_to_the_top_eV": -0.02, "rev-vdW-DF2_prefactor_over_the_top_at_300_°C_per_s": "1.3e+12", "log10_rate_constant_per_s": {"rev-vdW-DF2": [8.8, 9.4, 9.8], "r²SCAN+rVV10": [8.4, 9.1, 9.6], "optB88-vdW": [8.1, 8.8, 9.3], "RPBE": [6.5, 7.5, 8.2], "range": [2.3, 1.9, 1.6], "range_without_RPBE": [0.7, 0.6, 0.5]}}, "backward": {"rev-vdW-DF2_zero_point_change_to_the_top_eV": -0.01, "rev-vdW-DF2_prefactor_over_the_top_at_300_°C_per_s": "1.1e+12", "log10_rate_constant_per_s": {"rev-vdW-DF2": [-0.1, 2.1, 3.6], "r²SCAN+rVV10": [-0.4, 1.8, 3.3], "optB88-vdW": [0.0, 2.1, 3.6], "RPBE": [-0.9, 1.4, 3.0], "range": [0.9, 0.7, 0.6], "range_without_RPBE": [0.4, 0.3, 0.3]}}}, "in_rev-vdW-DF2": {"apart": {"Mo(CO)4*": "Mo to 2 Mo and 2 Si", "Mo(CO)3*": "Mo to 3 Mo and 3 Si", "CO*": "C to 1 Mo"}, "along_the_path": {"top": {"eV_against_the_top_on_the_structures_mesh": 0.0, "parting_Mo1–C6_Å": 2.07, "bonded": "Mo to 2 Mo and 2 Si; C to 1 Mo"}, "after": {"eV_against_the_top_on_the_structures_mesh": -0.99, "parting_Mo1–C6_Å": 3.57, "bonded": "Mo to 3 Mo and 2 Si; C to 1 Mo"}}, "at_the_top": {"bonds_to_the_slab_Å": {"Mo1–Si(s)": [2.61, 2.63], "Mo1–Mo(s)": [2.97, 3.21], "C6–Mo(s)": [2.46]}, "own_bonds_Å": {"Mo1–C2": 2.0, "C2–O3": 1.16, "Mo1–C4": 2.0, "C4–O5": 1.16, "Mo1–C6": 2.07, "C6–O7": 1.17, "Mo1–C8": 2.03, "C8–O9": 1.16}, "bader_charge_e": -0.26, "bader_charges_e": {"Mo1": 1.06, "C2": 0.83, "O3": -1.1, "C4": 0.83, "O5": -1.1, "C6": 0.66, "O7": -1.09, "C8": 0.76, "O9": -1.1}, "work_function_eV": {"clean": 4.7, "with_it": 5.3}, "d_band_centre_of_the_bonded_atoms_when_clean_eV": -0.34, "largest_move_of_a_slab_atom_Å": 0.13, "wavenumbers_cm-1": "5i 33 53 55 72 79 90 96 117 140 159 232 375 381 392 397 415 449 455 495 524 533 554 1828 1911 1947 1991", "structure_Å": "Mo1 0.00 0.00 1.40; C2 -0.78 1.34 2.65; O3 -1.29 2.07 3.39; C4 0.52 -1.40 2.72; O5 0.87 -2.16 3.52; C6 -1.85 -0.81 1.86; O7 -2.63 -1.16 2.67; C8 1.74 0.75 2.13; O9 2.61 1.13 2.81; Mo(s) 0.15 0.02 -1.57; Mo(s) -2.26 -1.23 -0.52; Si(s) 0.15 2.25 0.05; Si(s) 0.15 -2.22 0.03"}}, "notes": ["Another path has a saddle in rev-vdW-DF2, at +0.42 eV from this top."], "run_times": ["a search for a fragment's poses with the learned potential PET-MAD (81 atoms): 1,074 s on 16 vCPUs (AMD EPYC).", "a search for a step's saddles with the learned potential PET-MAD, 2 runs (81 atoms): 1,295 to 1,885 s each on 16 vCPUs (AMD EPYC, Intel Xeon).", "rev-vdW-DF2 search for a saddle and its ends in our DFT code, with the learned potential PET-MAD choosing the steps, 4 runs (81 atoms): 749 to 3,233 s each on 16 vCPUs (AMD EPYC, Intel Xeon).", "rev-vdW-DF2 relaxation of a slab in our DFT code (72 atoms): 31 s on 16 vCPUs (AMD EPYC).", "rev-vdW-DF2 single point on a slab in our DFT code, with a search for lower electronic states, 3 runs (72 to 81 atoms): 15 to 441 s each on 16 vCPUs (AMD EPYC).", "r²SCAN+rVV10 single point on a slab in our DFT code, with a search for lower electronic states, 2 runs (72 to 81 atoms): 108 to 217 s each on 16 vCPUs (AMD EPYC).", "optB88-vdW single point on a slab in our DFT code, with a search for lower electronic states, 2 runs (72 to 81 atoms): 43 to 75 s each on 16 vCPUs (AMD EPYC).", "RPBE single point on a slab in our DFT code, with a search for lower electronic states, 2 runs (72 to 81 atoms): 35 to 59 s each on 16 vCPUs (AMD EPYC).", "searches for saddles and their ends with a learned potential, and not DFT (81 atoms): 42 s on one shared H100.", "rev-vdW-DF2 force constants of an adsorbate by finite differences in our DFT code, 2 runs (81 atoms): 537 to 769 s each on 16 vCPUs (AMD EPYC)."]}